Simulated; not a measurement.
{"formula": "TiV2P", "space_group": "Cmcm", "property": "relaxed structure and formation energy", "method": {"name": "r²SCAN", "program": "dft", "known_error": "On compounds other than oxides and halides in our tests, it missed measured formation enthalpies by 0.06 eV per atom and volumes by 1.6% on average. Its competing phases and elements may have used any of our builds. Put on one zero, their energies agreed within 0.13 meV per atom in nine of ten, but about one magnetic run in fifty ended in another state."}, "notes": ["A learned potential took the relaxation's first steps, and DFT finished it. No distortion of lower symmetry was looked for, except any that an order of spins or orbitals brings, so the crystal may be unstable against one.", "The hull is built from a list of measured and predicted phases of these elements, in the same method. Most of those were relaxed by a learned potential and then loosely by DFT, which in a few left the potential's cell as it was.", "In our tests the cohesive energies of 22 transition metals missed by 0.4 eV per atom on average, and a compound carries its elements' errors in proportion.", "The states at the Fermi level are averaged over about 0.1 eV.", "The formation energy is relative to ω-Ti (lower in r²SCAN than its usual form), bcc V and black P (measured enthalpies usually start from red P or else from white P, which lies higher).", "Our list of phases has no other structure of this formula, so none was compared."], "values": {"formation_energy_eV_per_atom": -0.838, "energy_above_hull_meV_per_atom": 50, "cohesive_energy_eV_per_atom": 5.19, "band_gap_eV": 0.0, "states_at_fermi_level_per_eV_per_atom": 0.51, "unenhanced_sommerfeld_coefficient_mJ_per_K2_per_mol_of_atoms": 1.21, "density_g_per_cm3": 5.48, "volume_Å3_per_atom": 13.69, "magnetic_order": "none", "dimensions_of_bonding": 3, "is_polar": false, "nearest_neighbours_Å": {"V–P": 2.36, "Ti–P": 2.53}, "neighbours": {"Ti": "3 P (2 at 2.53 and 1 at 2.61 Å), 10 V (4 at 2.79, 4 at 2.93 and 2 at 3.17 Å) and 2 Ti at 3.26 Å", "V": "3 P (2 at 2.36 and 1 at 2.43 Å), 6 V at 2.58 to 3.26 Å and 5 Ti (2 at 2.79, 2 at 2.93 and 1 at 3.17 Å)", "P": "6 V (4 at 2.36 and 2 at 2.43 Å) and 3 Ti (2 at 2.53 and 1 at 2.61 Å)"}, "lowest_mixture_of_other_formulas": [{"formula": "TiVP", "space_group": "Pnma", "share_of_atoms": 0.75, "formation_energy_eV_per_atom": -1.183, "structure_is_from": "the Materials Project"}, {"formula": "V", "share_of_atoms": 0.25}], "energy_above_that_mixture_meV_per_atom": 50}, "structure": {"cell": {"a": 3.265, "b": 9.085, "c": 7.386}, "sites": [["Ti", "4c", 0, 0.0418, 0.25], ["V", "8f", 0, 0.3516, 0.0517], ["P", "4c", 0, 0.7547, 0.25]], "relaxed_in": "r²SCAN", "before_relaxation": {"source": "a calculated one from the Alexandria database", "space_group": "Cmcm", "cell": {"a": 3.278, "b": 9.119, "c": 7.406}, "sites": [["Ti", "4c", 0, 0.0416, 0.25], ["V", "8f", 0, 0.3528, 0.0523], ["P", "4c", 0, 0.754, 0.25]]}}, "notes_on_the_results": {"notes": ["Through its 3 P, Ti shares edges with 2 V, and corners with 6 Ti (Ti–P–Ti 80 to 140°) and 14 V. Through its 3 P, V shares edges with 1 Ti and 3 V, and corners with 7 Ti and 9 V (V–P–V 87 to 136°).", "No lower state came from starting with parallel or opposed spins."]}, "run_times": {"relaxation_and_ground_state": ["The learned potential PET-OMat, first guess at the structure, which DFT may not use (8 atoms): 11 s on 4 vCPUs (AMD EPYC).", "r²SCAN single point, 9 runs (8 atoms): from 7 s (288 k-points, light settings) to 22 s (288 k-points, spin-polarised, light settings) on 4 vCPUs (AMD EPYC), summing to 2.3 min.", "r²SCAN single point, 2 runs (16 atoms, 144 k-points, spin-polarised, light settings): 13 to 15 s each on 16 vCPUs (AMD EPYC).", "r²SCAN relaxation (8 atoms, 400 k-points, 7 steps): 10 s on 16 vCPUs (AMD EPYC).", "r²SCAN single point with band energies (8 atoms, 432 k-points, bands at 333 k-points): 9 s on 16 vCPUs (AMD EPYC).", "Together these used 22 vCPU-minutes."]}}